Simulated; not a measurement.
{"formula": "LaYCu2O2Te2", "space_group": "P4mm", "property": "vacancy", "of": {"defect": "La vacancy", "charge": 0}, "method": {"name": "r²SCAN supercell, relaxed in a fixed cell", "program": "dft", "known_error": "In 25 pure metals the vacancy's energy was 0.3 eV from the measured one on average and up to 1.1 eV off, and five vacancies other than O's in compounds with a gap were 0.2 to 1.1 eV too low; no alloy or metallic compound was checked, and of magnetic compounds only two oxides, whose O vacancies were 0.3 and 0.9 eV too high."}, "notes": ["It is in a supercell of 64 atoms that repeats every 11.5 Å.", "In the compound the chemical potential of La is at most its element's, and wherever it is lower, the vacancy costs less by as much.", "Only the neutral defect was calculated, though in a crystal with a gap a charged one may cost less.", "The values leave out spin–orbit coupling.", "The remaining notes are on the crystal's structure and ground state.", "r²SCAN puts Cu's and Ag's filled d levels too high, so such a compound's gap is typically 0.6 to 1.1 eV too narrow, and can close.", "With spin–orbit coupling a gap in r²SCAN is usually too narrow, so it needn't be nearer the real one than the gap without."], "caution": "Some of these results are doubtful; see the notes after them.", "structure": {"cell": {"a": 4.079, "c": 9.401}, "sites": [["La", "1a", 0, 0, 0], ["Y", "1b", 0.5, 0.5, 0.24], ["Cu", "2c", 0.5, 0, 0.6211], ["O", "2c", 0.5, 0, 0.1323], ["Te", "1a", 0, 0, 0.4416], ["Te", "1b", 0.5, 0.5, 0.7997]], "relaxed_in": "r²SCAN", "starting_structure": "a calculated one from the Open Quantum Materials Database"}, "values": {"formation_energy_with_its_atom_put_in_its_element_eV": 6.63, "the_same_with_no_atom_moved_eV": 8.57, "element_as": "double hcp La (space group P6_3/mmc)", "change_of_net_moment_muB": null}, "ground_state": {"method": "r²SCAN", "program": "dft", "energy_above_hull_meV_per_atom": 38, "magnetic_order": "none"}, "notes_on_the_results": {"notes": ["Relaxing moves the nearest atoms: 4 O by 0.20 Å outwards.", "It has no moment in this cell, where both spins share an odd number of electrons equally, though a lone vacancy would have at least one unpaired. The crystal's gap in r²SCAN is 1.50 eV, and the vacancy leaves 3.0 holes in the valence band or near it. Electrons or holes crowd the band of so small a cell, and an estimate of that, 0.04 eV, has been taken off the energy.", "Many real oxides, nitrides and halides trap a hole on one or two anions beside a cation's vacancy, and a functional without exact exchange tends to spread it. So such a vacancy's empty levels may lie much deeper in the gap, and nothing here shows that it is a shallow acceptor.", "A learned potential (PET-OMat) gave DFT its first guess, and found no other low minimum by pushing the atoms around this vacancy. Two further starting structures for DFT had a new bond between two of the vacancy's anions, or one anion moved into the empty site. Those gave no clearly lower form. Also relaxed: the same site from a starting structure with bonded anions, 4.63 eV higher (its largest move is O's 0.71 Å and its shortest new contact is O–O at 1.51 Å)."]}, "run_times": {"this_property": ["The learned potential PET-OMat, relaxations of a supercell with a vacancy (63 atoms, 1 defect position): 33 s on 16 vCPUs (Intel Xeon).", "r²SCAN relaxation in a fixed cell, 4 runs (9 k-points): from 35 s (64 atoms, 5 steps) to 2.6 min (63 atoms, 15 steps) on 16 vCPUs, summing to 4.9 min.", "r²SCAN single point, 7 runs (63 atoms): from 27 s (16 k-points) to 67 s (9 k-points, spin-polarised) on 16 vCPUs (AMD EPYC), summing to 5.5 min.", "r²SCAN single point, 3 runs: from 8 s (8 atoms, 72 k-points) to 62 s (63 atoms, 9 k-points) on 4 vCPUs (AMD EPYC), summing to 81 s.", "Together these used 3.0 vCPU-hours.", "Its runs, timed or not, include those on the perfect crystal, but not any shared ones behind its element's energy."]}}